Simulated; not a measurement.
{"formula": "CoGe", "space_group": "Pnma", "property": "refractive index and optical absorption", "method": {"name": "r²SCAN by independent particles, moved to HSE06's gap, without excitons, local fields, phonons or spin–orbit coupling", "program": "dft", "known_error": "We have no test on magnets, and in our tests on 54 other crystals with direct gaps over 1.2 eV, it missed the refractive index measured below the gap by 3% on average."}, "notes": ["HSE06 can open a false gap in a magnetic chalcogenide, pnictide or intermetallic compound of V, Cr, Fe, Co or Ni that is really a metal, or make a real gap far too wide: in one of our tests three times the measured one.", "The onsets share the error of HSE06's gap. In our tests on 44 magnetic insulators of 3d metals, HSE06 missed the measured gap, mostly an edge of absorption, by 0.7 eV on average, and was usually too wide.", "Coordinates of k are in the reciprocal axes of the conventional cell.", "The remaining notes are on the crystal's structure and ground state.", "r²SCAN can choose the wrong magnetic order, or give one to a crystal that really has none."], "caution": "Some of these results are doubtful; see the notes after them.", "values": {"refractive_index_at_long_wavelengths": 4.45, "electronic_permittivity": 19.8, "refractive_index_at_589_nm": 6.68, "refractive_index_at_589_nm_by_polarisation": {"along a": 5.32, "along b": 7.45, "along c": 7.09}, "birefringence_at_long_wavelengths": 0.484, "birefringence_at_589_nm": 2.128, "abbe_number": null, "onset_of_direct_absorption_at_1_per_μm_eV": 1.89, "onset_above_band_gap_eV": 0.74, "onset_of_direct_absorption_at_10_per_μm_eV": 2.03, "direct_absorption_at_589_nm_per_μm": 17, "efficiency_of_an_ideal_solar_cell_0.5_μm_thick_by_direct_absorption_percent": 16.1}, "structure": {"cell": {"a": 5.472, "b": 3.121, "c": 6.115}, "sites": [["Co", "4c", 0.0026, 0.25, 0.1984], ["Ge", "4c", 0.1947, 0.25, 0.5659]], "relaxed_in": "r²SCAN", "starting_structure": "a calculated one from the Alexandria database"}, "ground_state": {"method": "r²SCAN", "program": "dft", "energy_above_hull_meV_per_atom": 0, "magnetic_order": "antiferromagnetic"}, "notes_on_the_results": {"notes": ["Every transition is moved up by 1.02 eV, which makes the least direct gap 1.23 eV, as in HSE06. The band gap in HSE06 is 1.15 eV, and without phonons nothing is absorbed between the two.", "The transition across r²SCAN's least direct gap, at a point near k = (0, 0.29, 0), is forbidden or nearly so: its Kane energy 2|p|²/m is under 0.01 eV. The first transition at that point whose mean Kane energy is 1 eV or more lies 1.17 eV higher.", "Direct absorption that is under 1 per μm, but can still matter in a thick piece, begins at the least direct gap of 1.23 eV.", "The polarisations' onsets lie close together: their spread, from where one reaches 1 per μm to where all do, is 0.06 eV.", "Up to 8 eV, the mean ε₂, smoothed, has peaks of 33 at 2.4 eV and 30 at 3.0 eV.", "Light of 589 nm lies above the direct gap, so the index there is the real part of a complex one, which we haven't tested and which can change fast with the wavelength. The mean index doesn't rise from 656 nm to 486, where it is 5.80 and 4.68, so it has no Abbe number.", "Sunlight (AM1.5G) offers 42.4 mA/cm² above the band gap of 1.15 eV, of which a film 500 nm thick on a mirror, with no reflection at its front, absorbs 20.9. With only the radiative loss of a perfect absorber with that gap, a film's efficiency would be 16.1%. That is as uncertain as the absorption near the edge.", "The shift exceeds the gap that it corrects, so the strength of the absorption near the edge is uncertain. Where that absorption is strong, the index is uncertain too, even at long wavelengths. In a magnet one shift for all transitions is crude, and those within an ion's own shell, which colour many such crystals, are missing.", "The remaining notes are on the crystal's structure and ground state.", "One compound that might be among its lowest competing phases, Co₁₉Ge₁₂ (structure by analogy, space group C2, with 31 atoms in its primitive cell), went uncalculated, so the energy above the hull may be too low.", "Calculated moments can open a gap as narrow as this crystal's in one that is really a metal, as r²SCAN's do in TaSe₂, though a real gap may also be wider."]}, "run_times": {"this_property": ["HSE06 single point with band energies (8 atoms, 72 k-points, bands at 4 k-points, spin-polarised): 1.7 min on 16 vCPUs (AMD EPYC).", "r²SCAN single point with independent-particle optics, 2 runs (8 atoms, 360 k-points, spin-polarised): 4.3 min (1 k-point for the optics, 30 empty bands) and 7.1 min (44 empty bands) on 4 vCPUs.", "Together these used 73 vCPU-minutes."]}}